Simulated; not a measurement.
{"formula": "CuCdPdO4", "space_group": "Imma", "property": "effective masses", "method": {"name": "r²SCAN without spin–orbit coupling or phonons, as the bare bands' conductivity masses, averaged over each edge's carriers at 300 K", "program": "The DFT code and BoltzTraP2 26.3.1", "known_error": "We have no test on magnets or on bands as narrow as its holes', whose masses depend strongly on the functional, and whose real carriers often hop as small polarons."}, "notes": ["A carrier's mass is the harmonic mean over directions.", "The distance to the next band is the least at one k-point, among the states within 0.1 eV of the edge.", "The masses are averaged over magnetic domains.", "The moments are held in their order, which a real crystal may have lost at 300 K. Another order, even of nearly the same energy, can halve or double a heavy mass.", "The remaining notes are on the crystal's structure and ground state.", "r²SCAN binds monovalent Cu in oxides too weakly against divalent Cu and the metal, by about 0.1 eV for each Cu atom in our test against measurement. So it makes Cu₂O unstable against CuO and Cu, though the real one is stable.", "r²SCAN can choose the wrong magnetic order, or give one to a crystal that really has none."], "caution": "Some of these results are doubtful; see the notes after them.", "structure": {"cell": {"a": 5.773, "b": 6.115, "c": 9.561}, "sites": [["Cu", "4c", 0.25, 0.25, 0.25], ["Cd", "4e", 0, 0.25, 0.6594], ["Pd", "4a", 0, 0, 0], ["O", "8h", 0, 0.0396, 0.2096], ["O", "8i", 0.225, 0.25, 0.9953]], "relaxed_in": "r²SCAN", "starting_structure": "a calculated one from the Alexandria database"}, "values": {"electron_mass_mₑ": 0.46, "electron_masses_by_direction_mₑ": {"along c": 0.36, "along a": 0.42, "along b": 0.71}, "electron_density_of_states_mass_mₑ": 0.46, "effective_density_of_conduction_states_at_300_K_per_cm3": 7.8e+18, "distance_to_the_next_conduction_band_of_its_spin_eV": 0.26, "hole_mass_mₑ": 5.8, "hole_masses_by_direction_mₑ": {"along c": 3.3, "along a": 8.3, "along b": 10}, "hole_density_of_states_mass_mₑ": 7.8, "effective_density_of_valence_states_at_300_K_per_cm3": 5.4e+20, "distance_to_the_next_valence_band_of_its_spin_eV": 0.0}, "ground_state": {"method": "r²SCAN", "program": "dft", "energy_above_hull_meV_per_atom": 35, "magnetic_order": "antiferromagnetic"}, "notes_on_the_results": {"notes": ["The gap of these bands, 0.53 eV, is well under HSE06's, 1.97, but HSE06 can overstate the gaps of such compounds, so either may be the nearer.", "The magnetic cell is twice as large as the crystal's primitive cell. That folds the bands, so the next band can be the same one, brought from another wavevector.", "The remaining notes are on the crystal's structure and ground state.", "Without a U, the gap in r²SCAN of a compound with moments on an open d shell can be several times too narrow."]}, "run_times": {"this_property": ["r²SCAN single point with band energies, 7 runs (28 atoms, 128 k-points, spin-polarised): from 47 s (bands at 1 k-point) to 6.0 min (bands at 320 k-points) on 16 vCPUs (Intel Xeon), summing to 20 min.", "BoltzTraP2, band interpolation and Boltzmann transport (28 atoms, 14 bands, 500 irreducible k-points): 34 s on 4 vCPUs (AMD EPYC).", "Together these used 5.5 vCPU-hours."]}}